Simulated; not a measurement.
{"formula": "Cu3Au3Zn2", "space_group": "Immm", "property": "plasma frequency and Fermi velocity", "method": {"name": "r²SCAN", "program": "The DFT code and BoltzTraP2 26.3.1", "known_error": "In our tests on 28 metals, its plasma frequencies missed the measured ones by 13% in the median and were mostly too high, most of all in the magnets Fe and FeSn, at 1.7 and 2.6 times the measured."}, "notes": ["BoltzTraP2 interpolated the bands from 1972 irreducible k-points. The sums over the Fermi surface are at 300 K, without spin–orbit coupling. The plasma frequency is Drude's, unscreened. All electrons are taken to have one mean free path λ, which isn't calculated. Correlations that make electrons heavier are left out."], "values": {"plasma_frequency_eV": 6.95, "rms_fermi_velocity_1e5_m_per_s": 10.7, "resistivity_times_mean_free_path_1e-16_ohm_m2": 11.4, "lowest_plasma_frequency_eV": 6.15, "highest_plasma_frequency_eV": 7.4, "resistivity_times_mean_free_path_along_best_axis_1e-16_ohm_m2": 10.1, "resistivity_times_mean_free_path_along_worst_axis_1e-16_ohm_m2": 14.6}, "structure": {"cell": {"a": 3.741, "b": 3.969, "c": 15.426}, "sites": [["Cu", "2a", 0, 0, 0], ["Cu", "4j", 0.5, 0, 0.3739], ["Au", "2c", 0.5, 0.5, 0], ["Au", "4j", 0.5, 0, 0.1311], ["Zn", "4i", 0, 0, 0.2526]], "relaxed_in": "r²SCAN", "starting_structure": "a calculated one from the Alexandria database"}, "ground_state": {"method": "r²SCAN", "program": "dft", "energy_above_hull_meV_per_atom": 21, "magnetic_order": "none"}, "notes_on_the_results": {"notes": ["The plasma frequency is 7.40 eV along a, 7.22 along b and 6.15 along c, with a root mean square of 6.95. On their own k-mesh, these sums have 0.23 states per eV and atom at the Fermi level.", "The resistivity times λ is 10.1 × 10⁻¹⁶ Ω m² along a, 10.5 along b and 14.6 along c, with a harmonic mean of 11.4."]}, "run_times": {"this_property": ["r²SCAN single point with band energies (8 atoms, 384 k-points, bands at 128 k-points): 22 s on 4 vCPUs (AMD EPYC).", "r²SCAN single point with band energies, 7 runs (8 atoms, 384 k-points): from 13 s (bands at 278 k-points) to 27 s (bands at 850 k-points) on 16 vCPUs (AMD EPYC), summing to 2.1 min.", "BoltzTraP2, band interpolation and Boltzmann transport, 4 runs (8 atoms, 5 bands): from 14 s (128 irreducible k-points) to 35 s (1,972 irreducible k-points) on 4 vCPUs (AMD EPYC), summing to 79 s.", "Together these used 41 vCPU-minutes."]}}